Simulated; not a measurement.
{"formula": "ZnPuCl6", "space_group": "P-31m", "property": "refractive index and optical absorption", "method": {"name": "r²SCAN+rVV10 by independent particles, moved to HSE06's gap, without excitons, local fields, phonons or spin–orbit coupling", "program": "dft", "known_error": "We have no test on magnets, and in our tests on 54 other crystals with direct gaps over 1.2 eV, it missed the refractive index measured below the gap by 3% on average."}, "notes": ["Spin–orbit coupling, which is left out, splits a partly filled f shell, and may change the gap and this spectrum markedly.", "The onsets share the error of HSE06's gap. We have no test on such magnets, and in our tests on four magnetic dioxides of actinides HSE06 missed the measured gap by 0.3 eV on average.", "The remaining notes are on the crystal's structure and ground state.", "A partly filled 5f shell has several states in r²SCAN, and a calculation can end in one that is up to 0.1 eV per atom above the lowest, with another gap and another ranking of the magnetic orders.", "r²SCAN puts the filled 5f levels of plutonium too high and the empty ones too low, so the real gap may be much wider than r²SCAN's, as it was by 1.5 to 2 eV in our tests of three dioxides.", "r²SCAN+rVV10 can choose the wrong magnetic order, or give one to a crystal that really has none."], "caution": "Some of these results are doubtful; see the notes after them.", "values": {"refractive_index_at_long_wavelengths": 1.86, "electronic_permittivity": 3.46, "refractive_index_at_589_nm": 1.91, "refractive_index_at_589_nm_by_polarisation": {"across c": 1.85, "along c": 2.03}, "birefringence_at_long_wavelengths": 0.147, "birefringence_at_589_nm": 0.178, "abbe_number": null, "onset_of_direct_absorption_at_1_per_μm_eV": 2.71, "onset_above_band_gap_eV": 0.07, "onset_of_direct_absorption_at_10_per_μm_eV": 3.89, "direct_absorption_at_589_nm_per_μm": 0, "efficiency_of_an_ideal_solar_cell_0.5_μm_thick_by_direct_absorption_percent": 5.8}, "structure": {"cell": {"a": 6.216, "c": 6.454}, "sites": [["Zn", "1a", 0, 0, 0], ["Pu", "1b", 0, 0, 0.5], ["Cl", "6k", 0.3144, 0, 0.2327]], "relaxed_in": "r²SCAN+rVV10", "starting_structure": "a calculated one from the Alexandria database"}, "ground_state": {"method": "r²SCAN+rVV10", "program": "dft", "energy_above_hull_meV_per_atom": 79, "magnetic_order": "ferromagnetic", "kind_of_order_is_decided_in_this_method": false}, "notes_on_the_results": {"notes": ["Every transition is moved up by 1.48 eV, which makes the least direct gap 2.66 eV, as in HSE06. That is also its band gap, to within 0.02 eV.", "The transition across r²SCAN+rVV10's least direct gap, at Γ, is forbidden or nearly so: its Kane energy 2|p|²/m is under 0.01 eV. No transition at that point up to 3.0 eV higher has a mean Kane energy of 1 eV.", "Some polarisation reaches 1 per μm at 2.68 eV, but from 2.97 to 3.21 eV none does, and only at 3.21 eV do they all. By axis, it is first reached at 3.21 eV across c and 2.68 eV along c. In between, the strongest absorption falls back to 0.12 per μm, at 3.06 eV.", "Up to 10 eV, the mean ε₂, smoothed by 0.1 eV, has peaks of 0.87 at 3.9 eV, 2.3 at 5.6 eV, 3.6 at 6.9 eV and 2.9 at 8.3 eV.", "The mean index rises by 0.0556 from 656 to 486 nm, for an Abbe number of 16.4, which doesn't count, since the crystal absorbs at or near those wavelengths.", "Sunlight (AM1.5G) offers 4.5 mA/cm² above the band gap of 2.65 eV, of which a film 500 nm thick on a mirror, with no reflection at its front, absorbs 2.7. With only the radiative loss of a perfect absorber with that gap, a film's efficiency would be 5.8%. That is as uncertain as the absorption near the edge.", "The shift exceeds the gap that it corrects, so the strength of the absorption near the edge is uncertain. Where that absorption is strong, the index is uncertain too, even at long wavelengths. In a magnet one shift for all transitions is crude, and those within an ion's own shell, which colour many such crystals, are missing. Local fields would lower the index and the absorption most for light polarised perpendicular to its chains. With Pu, spin–orbit coupling could lower the edge by anything from almost nothing to about 1.2 eV, and no value from this spectrum is corrected for that. If p, d or f levels of Pu form a band edge, spin–orbit coupling mixes them, which can brighten a weak or forbidden transition, though not one that parity forbids, and can shrink the spread between polarisations. r²SCAN+rVV10 misplaces the f levels of Pu, so the transitions from or to them are unreliable.", "A weaker band lies below the main absorption, and the onset at 1 per μm may be either's.", "The remaining notes are on the crystal's structure and ground state.", "The crystal's relaxation began in space group C2/m with 8 atoms in the primitive cell, and ended within 0.03 Å of the higher symmetry of space group P-31m.", "The ground state's moments on plutonium are the spins alone, without the orbital moments that spin–orbit coupling brings. The real moments on plutonium, and their order, may be quite different, or they may vanish.", "The magnetic order is undecided, since the lowest states are too close to rank with confidence."]}, "run_times": {"this_property": ["HSE06 single point with band energies, 2 runs (8 atoms, 36 k-points, bands at 5 k-points, spin-polarised): 97 s to 3.2 min each on 16 vCPUs.", "PBEsol+U single point, 2 runs (8 atoms, 12 k-points, spin-polarised): 8 s each on 4 vCPUs (Intel Xeon).", "PBEsol+U search for the lowest filling of the orbitals (8 atoms, 12 k-points, spin-polarised, light settings): 63 s on 4 vCPUs (Intel Xeon).", "r²SCAN+rVV10 single point with independent-particle optics, 2 runs (8 atoms, 6×6×6 k-mesh, spin-polarised): 21 s (1 k-point for the optics, 25 empty bands) and 3.5 min (52 empty bands, k·p interpolation between the k-points) on 16 vCPUs.", "Together these used 2.4 vCPU-hours."]}}